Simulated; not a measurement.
{"formula": "LaY2AcSe4", "space_group": "P2/m", "property": "orbital make-up of the electronic states", "method": {"name": "r²SCAN+rVV10, with Löwdin's projections of the states", "program": "our DFT code", "known_error": "In our tests on 61 crystals, our DFT code and VASP agreed within 0.05 eV on a centre and 1 point on a share nine times in ten, but another choice of orbitals often changes a share by 10 to 60% of itself, and typically moves a centre by 0.1 eV, or by 0.3 for an early metal's d and 0.7 for a metal's p."}, "notes": ["Our DFT code projects the states on free atoms' orbitals, made orthogonal by Löwdin's method, and our own script averages over energy, so counts and shares are approximate.", "A shell's centre is the mean energy of the middle 80% of its filled states, over all its element's atoms, and its marks are the means around their 10% and 90% points. Its count includes its share of the bonds, so a formally empty shell has one too.", "Energies are from the Fermi level, and states are counted down to −12 eV, or −17 for La 5d, Y 4d, Ac 6d and Se 4p. A shell may have gaps between its marks, so its centre is a mean and needn't be a level. Weight in a distant band can pull a mark far out, and the centre too.", "Densities of states are of both spins, and are converged to about 5%, except beside narrow peaks and in dips. Those at the Fermi level are averaged over about 0.1 eV, so beside a steep edge they take in its tail.", "The rest of the states lies in shells that aren't named, such as most elements' outer s, or in no orbital, as between the atoms. Most metals' empty p shells aren't projected on, so their neighbours' counts and shares take in part of that weight.", "The d shells of La, Y and Ac are wide enough to take in part of the neighbours' states, so their weight in the filled states and at the Fermi level can be too high.", "The f shell of La is empty in the free atom, so its count is mixed in from other states, and its weight in the filled states and at the Fermi level depends much on the projection.", "The f shell of Ac is empty in the free atom, so its count is mixed in from other states, and its weight in the filled states and at the Fermi level depends much on the projection.", "These states are calculated without spin–orbit coupling, which would split Se 4p."], "structure": {"cell": {"a": 7.182, "b": 4.153, "c": 7.497, "beta": 108.65}, "sites": [["La", "1a", 0, 0, 0], ["Y", "1f", 0, 0.5, 0.5], ["Y", "1g", 0.5, 0, 0.5], ["Ac", "1e", 0.5, 0.5, 0], ["Se", "2m", 0.2377, 0, 0.7231], ["Se", "2n", 0.2545, 0.5, 0.2739]], "relaxed_in": "r²SCAN+rVV10", "starting_structure": "a calculated one from the Alexandria database"}, "values": {"filled_shells": {"La 5d": {"electrons_per_atom": 2.2, "centre_eV": null, "lower_mark_eV": null, "upper_mark_eV": -0.3}, "La 4f": {"electrons_per_atom": 0.2, "centre_eV": -2.11, "lower_mark_eV": -5.1, "upper_mark_eV": -0.1}, "Y 4d": {"electrons_per_atom": 2.1, "centre_eV": null, "lower_mark_eV": null, "upper_mark_eV": -0.4}, "Ac 6d": {"electrons_per_atom": 2.3, "centre_eV": null, "lower_mark_eV": null, "upper_mark_eV": -0.3}, "Ac 5f": {"electrons_per_atom": 0.4, "centre_eV": -3.67, "lower_mark_eV": -5.8, "upper_mark_eV": -0.3}, "Se 4p": {"electrons_per_atom": 4.5, "centre_eV": -4.87, "lower_mark_eV": -6.0, "upper_mark_eV": -4.0}}, "states_at_the_fermi_level_per_eV_per_atom": 0.45, "mean_states_per_eV_per_atom_in_ranges_from_the_fermi_level": {"−1.5 to 0 eV": 0.31, "−0.3 to 0 eV": 0.46, "0 to 0.3 eV": 0.56, "0 to 1.5 eV": 0.87}, "shares_at_the_fermi_level_percent": {"Y 4d": 33, "La 5d": 23, "Ac 6d": 19, "Se 4p": 7, "La 4f": 6, "Ac 5f": 4, "the rest": 7}, "states_at_the_fermi_level_per_eV_per_atom_of_its_element": {"La 5d": 0.82, "La 4f": 0.23, "Y 4d": 0.59, "Ac 6d": 0.69, "Ac 5f": 0.16, "Se 4p": 0.067}}, "ground_state": {"method": "r²SCAN+rVV10", "program": "our DFT code", "energy_above_hull_meV_per_atom": 9, "magnetic_order": "none"}, "notes_on_the_results": {"notes": ["Part of La 5d lies far down, among the s bands, which pull its lower mark down to −9.6 eV, and can pull its centre too, which comes out at −3.12 eV, so neither is given as a value.", "Part of Y 4d lies far down, among the s bands, which pull its lower mark down to −10.6 eV, and can pull its centre too, which comes out at −3.86 eV, so neither is given as a value.", "Part of Ac 6d lies far down, among the s bands, which pull its lower mark down to −11.6 eV, and can pull its centre too, which comes out at −3.73 eV, so neither is given as a value.", "Within 1.5 eV of the Fermi level the density of states, per eV and atom and averaged over about 0.1 eV, is highest (2.62) at the upper end of that range. Within 1.5 eV of the Fermi level it is lowest (0.13) at the lower end of that range."]}, "run_times": {"this_property": ["Our DFT code, r²SCAN+rVV10 single point with density of states (8 atoms, 225 k-points, 1,600-point k-mesh for the density of states): 74 s on 16 vCPUs (Intel Xeon)."]}}